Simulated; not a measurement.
{"formula": "Ba6SnNb4O18", "space_group": "R-3m", "property": "large polarons", "method": {"name": "r²SCAN, by Fröhlich's model and Feynman's solution of it, from the band masses, the Born charges and the vibrations at Γ", "program": "dft", "known_error": "In our tests on six simple semiconductors and halides, the electrons' coupling lay within 20% of the value that follows from measurements in five (listed by Devreese, arXiv:cond-mat/0004497) and was half of it in CuCl (whose measured phonon we took from memory), and holes, edges of d or f bands and compounds of Pb, Bi or Po weren't tested."}, "notes": ["Spin–orbit coupling is left out. Where an edge is made of the levels of Sn, other than s levels, it can change that carrier's mass severalfold, and the other values change with the mass.", "Masses are in electron masses, at the polar phonons' energy from each band edge, and α is the Fröhlich coupling. The model leaves out short-range forces, which can trap a carrier whatever its α.", "Here k is in the reciprocal vectors of the cell that is given.", "The remaining notes are on the crystal's structure and ground state.", "In a wide-gap oxide of Ti, V, Nb, Ta, Mo or W, the gap in r²SCAN is typically 0 to 15% below the measured edge of absorption, by our tests."], "structure": {"cell": {"a": 5.816, "c": 42.607}, "sites": [["Ba", "6c", 0, 0, 0.086], ["Ba", "6c", 0, 0, 0.1864], ["Ba", "6c", 0, 0, 0.3614], ["Sn", "3a", 0, 0, 0], ["Nb", "6c", 0, 0, 0.2762], ["Nb", "6c", 0, 0, 0.4492], ["O", "18h", 0.1635, 0.8365, 0.6944], ["O", "18h", 0.1636, 0.8364, 0.2521], ["O", "18h", 0.1634, 0.8366, 0.5313]], "relaxed_in": "r²SCAN", "starting_structure": "a calculated one from the Materials Cloud three-dimensional crystals database, as copied in the data set Massive Atomic Diversity"}, "values": {"electron_frohlich_coupling": null, "electron_polaron_binding_meV": null, "electron_polaron_mass_m_e": null, "hole_frohlich_coupling": null, "hole_polaron_binding_meV": null, "hole_polaron_mass_m_e": null, "mean_longitudinal_polar_phonon_meV": 61}, "ground_state": {"method": "r²SCAN", "program": "dft", "energy_above_hull_meV_per_atom": 0, "magnetic_order": "none"}, "notes_on_the_results": {"notes": ["ε∞ is 4.51 and ε₀ is 31.2, and 1/ε∞ − 1/ε₀, as a mean over directions, is 0.189. The longitudinal polar modes that screen most lie between 30 and 96 meV. One mean stands for them only roughly.", "Electrons, at Γ: the conductivity mass is 0.43, and α uses ⟨√m⟩² = 5.9. Summed over the polar modes, α is 7.14, and with a mean phonon of 61 meV the length √(ħ/2mω) is 3.3 Å. The polaron is bound by 504 meV, and its mass is 21. With the band's anisotropy, the coupling is taken to add to the polaron's mass as α = 8.59 would in a round band. By direction and band, the masses run from about 1.3 to 14 or more, so one mass stands for them only roughly. The polaron's binding and mass are unsure, since so strongly coupled a carrier may well trap itself and hop, which a large polaron's model doesn't describe. None of these numbers for the electrons counts as a value, since in some directions their band turns back short of the energy at which its mass is fitted, which can make the conductivity mass several times too light, and since in r²SCAN another valley at a point near k = (0, 0.25, 1.01), or a flat stretch of the band, lies within 0.05 eV of their edge, and the model leaves that out.", "Holes, at Γ: the conductivity mass is 0.39, and α uses ⟨√m⟩² = 6.0, over 3 bands. Summed over the polar modes, α is 7.20, and with a mean phonon of 61 meV the length √(ħ/2mω) is 3.2 Å. The polaron is bound by 509 meV, and its mass is 0.80. With the band's anisotropy, the coupling is taken to add to the polaron's mass as α = 3.33 would in a round band. The bands' mixing, which is left out, would make the polaron heavier. By direction and band, the masses run from about 0.96 to 37 or more, so one mass stands for them only roughly. The polaron's binding and mass are unsure, since so strongly coupled a carrier may well trap itself and hop, which a large polaron's model doesn't describe. None of these numbers for the holes counts as a value, since in some directions their band turns back short of the energy at which its mass is fitted, which can make the conductivity mass several times too light."]}, "run_times": {"this_property": ["r²SCAN DFPT Γ-point phonons, permittivity and Born charges with their ground state (29 atoms, 32 k-points, further k-points of its own for the field's response): 1.8 min on 16 vCPUs (AMD EPYC).", "r²SCAN single point with band energies, 6 runs (29 atoms, 32 k-points): from 8 s (bands at 24 k-points) to 17 s (bands at 56 k-points) on 16 vCPUs (AMD EPYC), summing to 64 s.", "r²SCAN single point with band energies (29 atoms, 32 k-points, bands at 8 k-points): 15 s on 4 vCPUs (AMD EPYC).", "Together these used 47 vCPU-minutes."]}}